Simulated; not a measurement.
{"formula": "Ti5Mo4Pd", "space_group": "P4/mmm", "property": "orbital make-up of the electronic states", "method": {"name": "r²SCAN, with Löwdin's projections of the states", "program": "our DFT code", "known_error": "In our tests on 61 crystals, our DFT code and VASP agreed within 0.05 eV on a centre and 1 point on a share nine times in ten, but another choice of orbitals often changes a share by 10 to 60% of itself, and typically moves a centre by 0.1 eV, or by 0.3 for an early metal's d and 0.7 for a metal's p."}, "notes": ["Our DFT code projects the states on free atoms' orbitals, made orthogonal by Löwdin's method, and our own script averages over energy, so counts and shares are approximate.", "A shell's centre is the mean energy of the middle 80% of its filled states, over all its element's atoms, and its marks are the means around their 10% and 90% points. Its count includes its share of the bonds, so a formally empty shell has one too.", "Energies are from the Fermi level, and states are counted down to −12 eV, or −17 for Ti 3d and Mo 4d. A shell may have gaps between its marks, so its centre is a mean and needn't be a level. Weight in a distant band can pull a mark far out, and the centre too.", "Densities of states are of both spins, and are converged to about 5%, except beside narrow peaks and in dips. Those at the Fermi level are averaged over about 0.1 eV, so beside a steep edge they take in its tail.", "The rest of the states lies in shells that aren't named, such as most elements' outer s, or in no orbital, as between the atoms. Most metals' empty p shells aren't projected on, so their neighbours' counts and shares take in part of that weight."], "structure": {"cell": {"a": 3.16, "c": 15.698}, "sites": [["Ti", "1a", 0, 0, 0], ["Ti", "2g", 0, 0, 0.202], ["Ti", "2g", 0, 0, 0.396], ["Mo", "2h", 0.5, 0.5, 0.0986], ["Mo", "2h", 0.5, 0.5, 0.3011], ["Pd", "1d", 0.5, 0.5, 0.5]], "relaxed_in": "r²SCAN", "starting_structure": "a calculated one from the Alexandria database"}, "values": {"filled_shells": {"Ti 3d": {"electrons_per_atom": 2.8, "centre_eV": -1.53, "lower_mark_eV": -3.5, "upper_mark_eV": -0.2}, "Mo 4d": {"electrons_per_atom": 5.5, "centre_eV": -1.73, "lower_mark_eV": -3.3, "upper_mark_eV": -0.4}, "Pd 4d": {"electrons_per_atom": 9.2, "centre_eV": -3.83, "lower_mark_eV": -4.7, "upper_mark_eV": -2.2}}, "states_at_the_fermi_level_per_eV_per_atom": 1.28, "mean_states_per_eV_per_atom_in_ranges_from_the_fermi_level": {"−1.5 to 0 eV": 1.31, "−0.3 to 0 eV": 1.51, "0 to 0.3 eV": 1.0, "0 to 1.5 eV": 0.76}, "shares_at_the_fermi_level_percent": {"Ti 3d": 43, "Mo 4d": 39, "Pd 4d": 1, "the rest": 16}, "states_at_the_fermi_level_per_eV_per_atom_of_its_element": {"Ti 3d": 1.1, "Mo 4d": 1.26, "Pd 4d": 0.17}}, "ground_state": {"method": "r²SCAN", "program": "our DFT code", "energy_above_hull_meV_per_atom": 70, "magnetic_order": "none"}, "notes_on_the_results": {"notes": ["Within 1.5 eV of the Fermi level the density of states, per eV and atom and averaged over about 0.1 eV, is highest (1.53) at −0.20 eV. Within 1.5 eV of the Fermi level it is lowest (0.35) at +1.40 eV."]}, "run_times": {"this_property": ["Our DFT code, r²SCAN single point with density of states (10 atoms, 363 k-points, 2,205-point k-mesh for the density of states): 18 s on 16 vCPUs (Intel Xeon)."]}}